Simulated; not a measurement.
{"stack_from_the_bottom_up": "Mo2N(001) | Cu(111)", "subject": "The electrical resistance and the adhesion of a clean, sharp join of two conductors, as at the floor of a via in a chip's wiring.", "series": ["Sharp joins with Mo2N(001) (what changes is the other conductor, and with it the match of the lattices)", "Sharp joins with Cu(111) (what changes is the other conductor, and with it the match of the lattices)"], "method": {"structure": "Plane-wave PAW r²SCAN in our DFT code, at 0 K, with a smooth cutoff centred on 510 eV and no spin–orbit coupling. The slab has 95 atoms and 55 Å², with vacuum beyond it and a dipole correction. Its crystals share one plane lattice, at which each bulk was relaxed along the normal. Each lead's outer planes keep that bulk's spacing, and the upper ones move as one block. The rest was relaxed with 14 k-points in the plane and 0.2 eV of Gaussian smearing, without spin.", "search": "The learned potentials PET-MAD-XS and PET-MAD proposed forms, in 360 relaxations and short anneals. Those varied each crystal's translation and twin, and the number of each lead's atoms at its face (by whole formula units), which come from or go to its bulk. 2 of 2 independent searches ended within 0.01 J/m² of PET-MAD's lowest. r²SCAN relaxed 6 forms, and the lowest that kept both leads' crystals whole is given. The faces, their terminations and orientation, and the repeat were chosen, and not searched. The interfaces were kept sharp, so mixing and reaction weren't tried.", "resistance": "Landauer transmission at zero bias between two semi-infinite perfect crystals, from plane-wave PAW DFT in our DFT code, in r²SCAN, PBEsol and LAK (the meta-GGA of Lebeda, Aschebrock and Kümmel), all on one structure. The junction's potential comes from a slab of 199 atoms, with about 15 Å or more of each crystal, k-points that span 38 Å or more, a Gaussian smearing of 0.1 eV and no search for lower electronic states. Each crystal's potential comes from a bulk run of its own. The plane waves fade out smoothly around 510 eV in r²SCAN, 480 eV in PBEsol and 570 eV in LAK. The conductance per area, G, is averaged over the electrons' energies at 300 K, with the atoms at rest, and is summed over 90 inequivalent k-points in r²SCAN, on a fixed mesh of 22×8. With G₁ and G₂ the perfect crystals' ballistic conductances, the specific resistance is 1/G − (1/G₁ + 1/G₂)/2, a formula that takes the arriving electrons' directions to be randomised. 1 fΩ m² is 10⁻¹⁵ Ω m².", "adhesion": "The work of adhesion parts two materials. A bare lead is left with a perfect, pure face, for which any atoms come from or go to its bulk. Each half keeps the stack's plane lattice, and was shaken and relaxed by r²SCAN, with no search for reconstructions. The energies are single points with 32 k-points and 0.15 eV of smearing, extrapolated to none, each with a search for lower electronic states, which tries other magnetic orders in r²SCAN only. PBEsol and RPBE use r²SCAN's structures, scaled evenly to their own mean volume of the two leads."}, "checks_and_errors": {"resistance": "This method missed its lab check. On sharp joins of 27 pairs of elemental metals, the main method differed from the resistances measured in cold, mostly sputtered multilayers by a factor of 1.8 on average, with 16 too high, and several off by over threefold. A magnet counted by a quarter of the sum of its two spins' resistances. Without the 4 pairs that mix most in those samples the mean factor was 1.6. Where two pairs' measurements differ by over 75%, it ordered them rightly 83% of the time. Through a layer of h-BN it was many orders of magnitude under the one measurement, whose transferred sheet may not have been in clean contact. We found no usable measurement for a conducting liner, a residue or a compound's join. As a second code, SIESTA with TBtrans repeated 88 of our smaller junctions in PBEsol, on the same structures and by the same formula. Of those, 53 had a liner or residue, and 81 were drawn at random. It gave no result on 2 more. It hadn't finished 2 more. Our DFT code's whole resistance differed from SIESTA's by a median 1.9%, and by at most 17%.", "adhesion": "Works of adhesion missed our lab check, on 12 similar pairs, nearly all with Cu. Clean cells at 0 K differed from the measurements, most of which were made hot, by 99% of their size on average (10 too high).", "our_tests_of_these_stacks": "In 12 stacks, longer leads with refined k-points moved the resistance by under 4%, but by 9% through graphene. In eight, denser k-points moved the work by under 1%. Relaxing 4 Å more of each lead moved the work by up to 3%, and the resistance by up to 4% in six joins and by 5, 9 and 21% through three crystalline films. In 12 joins drawn at random, a search of twice the effort from another seed found a form over 0.01 J/m² lower once, by 0.02 J/m². Another orientation can change both values far more. ", "limits": "A real join is often rough, mixed or contaminated. A small repeat has no widely spaced misfit dislocations, and fixes the crystals' orientation and strain."}, "layers_in_r²SCAN": {"lower Mo2N": {"crystal": "fcc metal with ordered N in half of its octahedral holes", "surface_cells": 3, "principal_strains_in_the_plane_percent": [1.5, -0.5], "strain_along_the_normal_percent": -0.5}, "upper Cu": {"crystal": "fcc", "surface_cells": 10, "principal_strains_in_the_plane_percent": [0.5, -1.4], "strain_along_the_normal_percent": 0.3, "least_angle_between_its_closest_rows_of_metal_atoms_and_those_of_the_crystal_below_deg": 14}, "atoms_added_to_the_lower_and_the_upper_lead's_perfect_face": [0, 0]}, "resistance": {"by_method": {"r²SCAN": {"specific_resistance_fOhm_m2": 2.58, "conductance_per_fOhm_m2": 0.275, "perfect_crystal's_ballistic_conductance_per_fOhm_m2": {"lower Mo2N": 0.819, "upper Cu": 1.12}, "percent_of_channels_reflected": {"lower Mo2N": 66.4, "upper Cu": 75.5}, "percent_that_must_reflect_for_want_of_a_channel_at_the_same_wavevector_of_this_cell": {"lower Mo2N": 12.0, "upper Cu": 36.0}, "change_in_the_resistance_on_every_other_k_point_percent": -2.6}, "PBEsol": {"specific_resistance_fOhm_m2": 2.46, "conductance_per_fOhm_m2": 0.2845, "perfect_crystal's_ballistic_conductance_per_fOhm_m2": {"lower Mo2N": 0.826, "upper Cu": 1.12}, "percent_of_channels_reflected": {"lower Mo2N": 65.6, "upper Cu": 74.6}, "percent_that_must_reflect_for_want_of_a_channel_at_the_same_wavevector_of_this_cell": {"lower Mo2N": 12.0, "upper Cu": 35.0}, "change_in_the_resistance_on_every_other_k_point_percent": -4.4}, "LAK": {"specific_resistance_fOhm_m2": 2.62, "conductance_per_fOhm_m2": 0.2722, "perfect_crystal's_ballistic_conductance_per_fOhm_m2": {"lower Mo2N": 0.816, "upper Cu": 1.12}, "percent_of_channels_reflected": {"lower Mo2N": 66.6, "upper Cu": 75.7}, "percent_that_must_reflect_for_want_of_a_channel_at_the_same_wavevector_of_this_cell": {"lower Mo2N": 13.0, "upper Cu": 36.0}, "change_in_the_resistance_on_every_other_k_point_percent": -2.8}}, "range_across_methods_as_percent_of_their_mean": 6.0, "what_it_adds_to_a_via_of_10_by_10_nm_in_r²SCAN_ohm": 25.8, "specific_resistance_if_the_join_scattered_every_electron_at_random_from_r²SCAN's_leads_fOhm_m2": 1.06}, "adhesion": {"lower Mo2N | upper Cu": {"work_of_adhesion_J_m2": {"r²SCAN": 2.41, "PBEsol": 2.63, "RPBE": 1.76}, "work_functions_of_the_parted_faces_in_r²SCAN_eV": {"lower half": 3.61, "upper half": 4.87}}}, "other_low_forms": [{"r²SCAN_energy_over_the_given_form_J_m2": 0.028, "r²SCAN_specific_resistance_fOhm_m2": 2.57, "doubts": ["Some of these results are doubtful; see the notes after them."], "notes_on_the_results": {"doubts": ["In r²SCAN: a crystal's potential in the slab strays from its bulk's by over 0.15 eV somewhere, so the slab may be too short."]}}], "bonds_and_charges_in_r²SCAN": {"lower Mo2N | upper Cu": {"spacing_of_the_two_first_layers_A": 2.33, "their_ranges_of_heights_A": [0.15, 0.32], "pairs_of_the_two_materials": {"N-Cu": {"shortest_A": 2.27, "within_2.44_A": {"per_nm2": 3.6, "mean_A": 2.27}}, "Mo-Cu": {"shortest_A": 2.59, "within_3.32_A": {"per_nm2": 32.8, "mean_A": 2.81}}}, "atoms_at_the_interface": {"lower Mo2N": {"Mo": {"atoms": 6, "mean_bader_charge_e": 0.85, "mean_hirshfeld_moment_muB": -0.01}, "N": {"atoms": 3, "mean_bader_charge_e": -1.49, "mean_hirshfeld_moment_muB": 0.0}}, "upper Cu": {"Cu": {"atoms": 10, "mean_bader_charge_e": -0.06, "mean_hirshfeld_moment_muB": 0.0}}}}, "the leads' deeper relaxed planes": {"lower Mo2N": {"Mo": {"atoms": 12, "mean_bader_charge_e": 0.78, "mean_hirshfeld_moment_muB": -0.01}, "N": {"atoms": 6, "mean_bader_charge_e": -1.56, "mean_hirshfeld_moment_muB": 0.0}}, "upper Cu": {"Cu": {"atoms": 20, "mean_bader_charge_e": 0.0, "mean_hirshfeld_moment_muB": 0.0}}}, "net_bader_charge_e_per_nm2": {"lower Mo2N": 1.0, "upper Cu": -1.0}}, "notes": ["In r²SCAN, PBEsol and LAK: a crystal's potential in the slab strays from its bulk's by over 0.15 eV somewhere, so the slab may be too short.", "r²SCAN found moments of up to 0.6 μB in the stack and 0.7 μB in the lower half, counting the slab's far faces.", "RPBE found moments of up to 0.4 μB in the stack and 0.3 μB in the lower half, counting the slab's far faces."], "structure": {"about": "The relaxed slab. Its first 18 atoms and its next 20 are perfect crystal, which the lower and the upper lead continue.", "cell_A": [[4.317, 0.0, 0.0], [0.0, 12.703, 0.0], [0.0, 0.0, 33.0]], "atoms_A": [["Mo", 2.159, 2.117, 8.712], ["Mo", 2.159, 6.352, 8.712], ["Mo", 2.159, 10.586, 8.712], ["N", 2.159, 4.234, 8.583], ["N", 2.159, 8.469, 8.583], ["N", 2.159, 0.0, 8.583], ["Mo", 0.0, 4.234, 8.486], ["Mo", 0.0, 8.469, 8.486], ["Mo", 0.0, 0.0, 8.486], ["Mo", 0.0, 2.117, 6.727], ["Mo", 0.0, 6.352, 6.727], ["Mo", 0.0, 10.586, 6.727], ["N", 2.159, 2.117, 6.63], ["N", 2.159, 6.352, 6.63], ["N", 2.159, 10.586, 6.63], ["Mo", 2.159, 4.234, 6.5], ["Mo", 2.159, 8.469, 6.5], ["Mo", 2.159, 0.0, 6.5], ["Cu", 0.699, 5.516, 23.089], ["Cu", 2.858, 6.787, 23.089], ["Cu", 0.699, 8.057, 23.089], ["Cu", 2.858, 9.327, 23.089], ["Cu", 0.699, 10.598, 23.089], ["Cu", 2.858, 11.868, 23.089], ["Cu", 0.699, 0.435, 23.089], ["Cu", 2.858, 1.705, 23.089], ["Cu", 0.699, 2.976, 23.089], ["Cu", 2.858, 4.246, 23.089], ["Cu", 2.162, 5.516, 25.16], ["Cu", 0.004, 6.787, 25.16], ["Cu", 2.162, 8.057, 25.16], ["Cu", 0.004, 9.327, 25.16], ["Cu", 2.162, 10.598, 25.16], ["Cu", 0.004, 11.868, 25.16], ["Cu", 2.162, 0.435, 25.16], ["Cu", 0.004, 1.705, 25.16], ["Cu", 2.162, 2.976, 25.16], ["Cu", 0.004, 4.246, 25.16], ["Mo", 4.252, 10.585, 14.543], ["Mo", 0.06, 2.073, 14.534], ["Mo", 0.057, 6.398, 14.533], ["N", 2.111, 10.585, 14.57], ["N", 2.23, 2.113, 14.607], ["N", 2.227, 6.354, 14.606], ["Mo", 2.121, -0.003, 14.457], ["Mo", 2.085, 4.233, 14.502], ["Mo", 2.122, 8.47, 14.455], ["Mo", 4.301, -0.007, 12.729], ["Mo", 4.312, 4.234, 12.752], ["Mo", 4.302, 8.476, 12.728], ["N", 4.304, 2.122, 12.45], ["N", 4.305, 6.345, 12.45], ["N", 0.008, 10.586, 12.448], ["Mo", 2.164, 2.125, 12.543], ["Mo", 2.165, 6.343, 12.542], ["Mo", 2.155, 10.586, 12.524], ["Mo", 2.15, 0.006, 10.703], ["Mo", 2.154, 4.234, 10.707], ["Mo", 2.15, 8.463, 10.703], ["N", 4.312, 0.001, 10.608], ["N", 4.312, 4.234, 10.618], ["N", 4.311, 8.467, 10.608], ["Mo", 0.004, 2.12, 10.391], ["Mo", 0.004, 6.349, 10.391], ["Mo", 0.001, 10.586, 10.389], ["Cu", 0.634, 5.468, 16.926], ["Cu", 2.779, 6.781, 16.775], ["Cu", 0.609, 8.092, 16.713], ["Cu", 2.83, 9.324, 16.905], ["Cu", 0.663, 10.596, 17.033], ["Cu", 2.832, 11.866, 16.908], ["Cu", 0.611, 0.394, 16.718], ["Cu", 2.779, 1.706, 16.772], ["Cu", 0.634, 3.019, 16.922], ["Cu", 2.831, 4.244, 16.991], ["Cu", 2.101, 5.527, 18.967], ["Cu", 4.238, 6.794, 18.893], ["Cu", 2.075, 8.047, 18.894], ["Cu", 4.263, 9.311, 18.992], ["Cu", 2.131, 10.594, 19.0], ["Cu", 4.264, 11.878, 18.994], ["Cu", 2.076, 0.438, 18.894], ["Cu", 4.237, 1.692, 18.892], ["Cu", 2.1, 2.959, 18.966], ["Cu", 4.27, 4.243, 19.036], ["Cu", 3.557, 5.528, 21.035], ["Cu", 1.387, 6.792, 21.006], ["Cu", 3.546, 8.05, 21.008], ["Cu", 1.405, 9.321, 21.031], ["Cu", 3.567, 10.597, 21.052], ["Cu", 1.406, 11.874, 21.031], ["Cu", 3.546, 0.443, 21.008], ["Cu", 1.387, 1.7, 21.006], ["Cu", 3.556, 2.963, 21.035], ["Cu", 1.413, 4.246, 21.044]]}, "run_times": ["r²SCAN relaxation of a bulk crystal, in our DFT code, 2 runs (1 to 6 atoms): 4 to 15 s each on 8 vCPUs (AMD EPYC).", "r²SCAN relaxation of the bulk crystals on their common plane lattice, in our DFT code (6 atoms): 73 s on 16 vCPUs (Intel Xeon 6975P-C).", "search for the stack's forms with the learned potentials PET-MAD-XS and PET-MAD, 2 runs (95 atoms): 420 to 431 s each on 16 vCPUs (AMD EPYC, Intel Xeon).", "r²SCAN relaxation of the stack, in our DFT code, 6 runs (94 to 96 atoms): 218 to 737 s each on 16 vCPUs (AMD EPYC, Intel Xeon).", "r²SCAN single point of a strained bulk crystal, in our DFT code (1 atoms): 38 s on 16 vCPUs (Intel Xeon).", "r²SCAN single point, in our DFT code, 3 runs (45 to 95 atoms): 703 to 10,851 s each on 16 vCPUs (AMD EPYC, Intel Xeon).", "r²SCAN single point, in our DFT code, in which at least one calculation stopped for want of memory: 1,283 s on 16 vCPUs (AMD EPYC).", "r²SCAN single point, in our DFT code (95 atoms): 129 s on one H100.", "r²SCAN relaxation of one of the parted halves, in our DFT code, 2 runs (45 to 50 atoms): 64 to 146 s each on 16 vCPUs (AMD EPYC, Intel Xeon).", "PBEsol relaxation of a bulk crystal, in our DFT code (6 atoms): 21 s on 16 vCPUs (AMD EPYC 9755).", "PBEsol relaxation of a bulk crystal, in our DFT code (1 atoms): 6 s on 8 vCPUs (AMD EPYC).", "PBEsol single point, in our DFT code, 2 runs (45 to 50 atoms): 292 to 545 s each on 16 vCPUs (Intel Xeon).", "RPBE relaxation of a bulk crystal, in our DFT code (6 atoms): 13 s on 16 vCPUs (AMD EPYC).", "RPBE relaxation of a bulk crystal, in our DFT code (1 atoms): 6 s on 8 vCPUs (AMD EPYC).", "RPBE single point, in our DFT code, 2 runs (45 to 50 atoms): 236 to 362 s each on 16 vCPUs (AMD EPYC).", "PBEsol single point, in our DFT code (95 atoms): 26 s on one H100.", "RPBE single point, in our DFT code (95 atoms): 87 s on one H100.", "r²SCAN transmission in our DFT code, 2 runs (199 atoms): 106 to 107 s each on one H100.", "PBEsol transmission in our DFT code (199 atoms): 101 s on one H100.", "LAK transmission in our DFT code (199 atoms): 127 s on one H100."]}